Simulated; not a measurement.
{"formula": "TbWO4Br", "space_group": "P-1", "property": "relaxed structure and formation energy", "method": {"name": "r²SCAN", "program": "our DFT code", "known_error": "On compounds of trivalent lanthanides with 4f in the core in our tests, it missed measured volumes by 1.5% and five formation enthalpies by 0.1 eV per atom on average. Its competing phases and elements may have used any of our builds. Put on one zero, their energies agreed within 0.13 meV per atom in nine of ten, but about one magnetic run in fifty ended in another state."}, "notes": ["The values with spin–orbit coupling rest on a further run, with no atom moved. All the others leave it out. In our tests on six compounds, our DFT code and VASP differed by 0.01 eV per atom on average in the coupling's effect on the formation energy.", "The hull is built from a list of measured and predicted phases of these elements, in the same method. Most of those were relaxed by a learned potential and then loosely by DFT, which in a few left the potential's cell as it was.", "A label such as Tb1 counts that element's sites, in the structure's order.", "Our list of phases has no other structure of this formula, so none was compared.", "Tb is calculated as trivalent, with its 4f electrons held in the core, so their moment and levels are left out. Its PAW file is pslibrary's, regenerated with an added f projector that was set by agreement with VASP.", "Holding 4f in the core leaves false steps in formation energy from one lanthanide to the next. In our tests against measurement, and relative to La₂O₃, the sesquioxides in plain r²SCAN are bound too weakly by 0.4 eV for each Pr, 0.25 for Nd and 0.1 for Sm, and too strongly by up to 0.1 for Tb to Er and 0.2 for Tm. Gd's and Lu's, with 4f in the valence, are 0.15 and 0.2 too weak on that scale. The steps are smaller in alloys. The energy above the hull mostly cancels these steps. A frozen 4f shell overstates the lanthanides' contraction. In our r²SCAN tests against measured cells, insulators' volumes were typically 2% too large with Pr or Nd and 1 to 2% too small with Dy to Tm, against 0.5% too large with Y, La or Lu. Tb's filled 4f level can really lie above the anions' bands, and narrow the gap greatly. Tb₂O₃'s measured optical gap is 3.8 eV (quoted by Gillen et al., arXiv:1208.0503), while in our test HSE06 gave 5.1 with Tb's 4f shell frozen.", "The gap in r²SCAN is usually too narrow, unless a real 4f level lies inside it.", "Its values with spin–orbit coupling are our DFT code's without it, plus the changes that VASP finds in r²SCAN, since our DFT code can't add it with our PAW files that hold 4f electrons in the core."], "values": {"formation_energy_eV_per_atom": -2.755, "energy_above_hull_meV_per_atom": 0, "band_gap_eV": 2.92, "gap_is_direct": false, "least_direct_gap_eV": 3.19, "density_g_per_cm3": 6.42, "volume_Å3_per_atom": 17.98, "magnetic_order_without_4f_moments": "none", "formation_energy_with_spin_orbit_eV_per_atom": -2.736, "band_gap_with_spin_orbit_eV": 2.86, "least_direct_gap_with_spin_orbit_eV": 3.11, "dimensions_of_bonding": 3, "is_polar": false, "nearest_neighbours_Å": {"W–O": 1.76, "Tb–O": 2.27, "Tb–Br": 2.91}, "neighbours": {"Tb1": "6 O at 2.27 to 2.42 Å and 1 Br at 3.01 Å [1 more Br at 4.02 Å]", "Tb2": "5 O (4 at 2.27 to 2.45 and 1 at 3.04 Å) and 3 Br (1 at 2.91 and 2 at 2.92 Å)", "W1 and W2": "4 O at 1.76 to 1.82 Å [WO₄ tetrahedron, angles 103 to 115°]", "O1 and O3": "1 W at 1.81 to 1.82 Å and 2 Tb at 2.30 to 2.45 Å", "O2": "1 W at 1.78 Å and 2 Tb at 2.27 and 3.04 Å", "O4, O5, O6, O7 and O8": "1 W at 1.76 to 1.78 Å and 1 Tb at 2.27 to 2.29 Å", "Br1": "2 Tb at 2.92 Å (107° apart)", "Br2": "2 Tb at 2.91 and 3.01 Å (134° apart)"}, "shortest_distances_of_other_pairs_Å": {"Tb–W": 3.47, "W–W": 3.79, "Tb–Tb": 3.83}, "lowest_mixture_of_other_formulas": [{"formula": "Tb2W3O12", "space_group": "C2/c", "share_of_atoms": 0.809, "formation_energy_eV_per_atom": -2.878, "structure_is_from": "the Materials Project"}, {"formula": "TbBr3", "space_group": "C2/m", "share_of_atoms": 0.191, "formation_energy_eV_per_atom": -2.159, "structure_is_by_analogy": true}], "energy_above_that_mixture_meV_per_atom": -14}, "structure": {"cell": {"a": 6.948, "b": 7.26, "c": 10.932, "alpha": 103.37, "beta": 108.1, "gamma": 94.36}, "sites": [["Tb", "2i", 0.1207, 0.3398, 0.2342], ["Tb", "2i", 0.1611, 0.1097, 0.7321], ["W", "2i", 0.2263, 0.8157, 0.1328], ["W", "2i", 0.2686, 0.5886, 0.6256], ["O", "2i", 0.0951, 0.011, 0.1821], ["O", "2i", 0.1386, 0.6359, 0.1982], ["O", "2i", 0.1568, 0.7838, 0.7018], ["O", "2i", 0.1571, 0.7345, 0.9579], ["O", "2i", 0.1622, 0.5046, 0.4485], ["O", "2i", 0.2264, 0.4017, 0.6975], ["O", "2i", 0.4653, 0.3472, 0.3328], ["O", "2i", 0.5053, 0.1176, 0.7952], ["Br", "2i", 0.2381, -0.0051, 0.4794], ["Br", "2i", 0.3136, 0.2816, 0.0192]], "relaxed_in": "r²SCAN", "before_relaxation": {"source": "a calculated one from the Materials Project", "space_group": "P-1", "cell": {"a": 7.007, "b": 7.349, "c": 11.129, "alpha": 104.72, "beta": 107.86, "gamma": 93.43}, "sites": [["Tb", "2i", 0.1156, 0.3441, 0.2321], ["Tb", "2i", 0.1538, 0.1181, 0.7308], ["W", "2i", 0.23, 0.8132, 0.1331], ["W", "2i", 0.27, 0.5907, 0.6271], ["O", "2i", 0.1032, 0.0176, 0.1824], ["O", "2i", 0.1291, 0.6426, 0.2005], ["O", "2i", 0.1554, 0.7924, 0.7015], ["O", "2i", 0.1596, 0.7293, 0.9566], ["O", "2i", 0.1683, 0.5029, 0.4485], ["O", "2i", 0.2176, 0.4092, 0.7006], ["O", "2i", 0.4602, 0.3506, 0.3276], ["O", "2i", 0.4981, 0.1292, 0.7931], ["Br", "2i", 0.2374, 0.0034, 0.4813], ["Br", "2i", 0.3071, 0.2815, 0.0187]]}}, "notes_on_the_results": {"notes": ["DFT reaches this structure both by itself and after a learned potential has taken the relaxation's first steps. No distortion of lower symmetry was looked for, except any that an order of spins or orbitals brings, so the crystal may be unstable against one.", "Through its 6 O and 1 Br, Tb1 shares an edge with 1 Tb, and corners with 2 Tb and 6 W. Through its 5 O and 3 Br, Tb2 shares edges with 2 Tb and 1 W, and corners with 2 Tb and 3 W. Through its 4 O, W1 shares an edge with 1 Tb, and corners with 4 Tb. Through its 4 O, W2 shares corners with 5 Tb.", "The formation energy is relative to hcp Tb (taken without spin, though weak 5d moments would lower that metal by about 20 meV per atom in r²SCAN with 4f frozen), bcc W, O₂ molecules and solid Br₂.", "No moments survive from a start with parallel spins.", "The band gap is indirect, from the zone-boundary point k = (0, 0.5, −0.5) to the zone-boundary point k = (0.5, 0, −0.5). The least direct gap lies at the zone-boundary point k = (0, 0.5, −0.5). Here k is in the reciprocal axes of the conventional cell.", "In VASP's r²SCAN, the gap with spin–orbit coupling is 2.87 eV, against 2.93 eV without it."]}, "run_times": {"relaxation_and_ground_state": ["The learned potential PET-OMat, first guess at the structure, which DFT may not use (28 atoms): 11 s on 4 vCPUs (Intel Xeon).", "Our DFT code, r²SCAN single point, 3 runs (28 atoms): from 14 s (20 k-points, spin-polarised) to 25 s (84 k-points) on 16 vCPUs (AMD EPYC), summing to 58 s.", "Our DFT code, r²SCAN relaxation, 2 runs (28 atoms): 19 s (12 k-points, 7 steps) and 25 s (24 k-points, 11 steps) on 16 vCPUs (AMD EPYC).", "Our DFT code, r²SCAN single point with band energies, 3 runs (28 atoms, 24 k-points): from 14 s (bands at 17 k-points) to 38 s (bands at 108 k-points) on 16 vCPUs (AMD EPYC), summing to 69 s."]}}